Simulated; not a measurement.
{"formula": "NiTh6Cl15", "space_group": "Im-3m", "property": "relaxed structure and formation energy", "method": {"name": "r²SCAN+rVV10", "program": "our DFT code"}, "notes": ["A learned potential took the relaxation's first steps, and DFT finished it. No distortion of lower symmetry was looked for, except any that an order of spins or orbitals brings, so the crystal may be unstable against one.", "The values with spin–orbit coupling rest on a further run, with no atom moved and the spins started along c. All the others leave it out. In our tests on ThN and ThTe, the coupling raised the formation energy by 0.01 eV per atom in our DFT code, but by 0.06 and 0.03 in VASP.", "The hull is built from a list of measured and predicted phases of these elements, in the same method. Most of those were relaxed by a learned potential and then loosely by DFT, which in a few left the potential's cell as it was.", "In our tests the cohesive energies of 22 transition metals missed by 0.4 eV per atom on average, and a compound carries its elements' errors in proportion.", "In our tests the cohesive energies of Th to Cm missed by up to 1 eV per atom.", "The states at the Fermi level are averaged over about 0.1 eV.", "A label such as Cl1 counts that element's sites, in the structure's order.", "The formation energy is relative to ferromagnetic fcc Ni, fcc Th and Cl₂ molecules.", "Our list of phases has no other structure of this formula, so none was compared.", "Thorium has no stable isotope, so this crystal is radioactive.", "Without a U, r²SCAN+rVV10 can turn an insulating oxide or halide with moments into a metal.", "r²SCAN+rVV10 can give a metal moments that are too large, or that the real one lacks, and can choose the wrong order."], "caution": "Some of these results are doubtful; see the notes after them.", "values": {"formation_energy_eV_per_atom": -2.2, "energy_above_hull_meV_per_atom": 44, "cohesive_energy_eV_per_atom": 5.05, "band_gap_eV": 0.0, "states_at_fermi_level_per_eV_per_atom": 0.2, "unenhanced_sommerfeld_coefficient_mJ_per_K2_per_mol_of_atoms": 0.48, "density_g_per_cm3": 4.79, "volume_Å3_per_atom": 31.26, "magnetic_order": "ferromagnetic", "kind_of_order_is_decided_in_this_method": false, "net_moment_μB_per_formula_unit": 1.0, "formation_energy_with_spin_orbit_eV_per_atom": -2.198, "band_gap_with_spin_orbit_eV": 0.0, "states_at_fermi_level_with_spin_orbit_per_eV_per_atom": 0.22, "dimensions_of_bonding": 3, "is_polar": false, "nearest_neighbours_Å": {"Ni–Th": 2.75, "Th–Cl": 2.79}, "neighbours": {"Ni": "6 Th at 2.75 Å [octahedron]", "Th": "1 Ni at 2.75 Å and 5 Cl (4 at 2.79 and 1 at 2.81 Å)", "Cl1": "2 Th at 2.81 Å (180° apart)", "Cl2": "2 Th at 2.79 Å (88° apart)"}, "shortest_distances_of_other_pairs_Å": {"Th–Th": 3.89}, "lowest_mixture_of_other_formulas": [{"formula": "ThCl4", "space_group": "I4_1/a", "share_of_atoms": 0.852, "formation_energy_eV_per_atom": -2.589, "structure_is_from": "the Materials Project"}, {"formula": "Th7Ni3", "space_group": "P6_3mc", "share_of_atoms": 0.142, "formation_energy_eV_per_atom": -0.249, "structure_is_from": "the Materials Project"}, {"formula": "ThNi", "space_group": "Pnma", "share_of_atoms": 0.006, "formation_energy_eV_per_atom": -0.38}], "energy_above_that_mixture_meV_per_atom": 44}, "structure": {"cell": {"a": 11.121}, "sites": [["Ni", "2a", 0, 0, 0], ["Th", "12e", 0.2475, 0, 0], ["Cl", "6b", 0, 0.5, 0.5], ["Cl", "24h", 0, 0.251, 0.251]], "relaxed_in": "r²SCAN+rVV10", "before_relaxation": {"source": "a calculated one from the Alexandria database", "space_group": "Im-3m", "cell": {"a": 11.324}, "sites": [["Ni", "2a", 0, 0, 0], ["Th", "12e", 0.2458, 0, 0], ["Cl", "6b", 0, 0.5, 0.5], ["Cl", "24h", 0, 0.2463, 0.2463]]}}, "notes_on_the_results": {"notes": ["Through its 5 Cl, Th shares corners with 5 Th (Th–Cl–Th 88 to 180°). That count leaves out Ni.", "The magnetic order is undecided, since the lowest states are too close to rank with confidence.", "A distortion to a lower symmetry strains the crystal by up to 0.5% and shifts atoms by up to 0.06 Å, which is averaged out in the structure that is given.", "Its Fermi level lies about 0.3 eV above a gap of about 0.4 eV, with 1 electron between them for every 22 atoms."], "on_the_method": {"known_error": "On compounds with a large volume per atom in our tests, it missed measured formation enthalpies by 0.06 eV per atom and volumes by 1.7% on average. Its competing phases and elements may have used any of our builds. Put on one zero, their energies agreed within 0.13 meV per atom in nine of ten, but about one magnetic run in fifty ended in another state."}}, "run_times": {"relaxation_and_ground_state": ["The learned potential PET-OMat, first guess at the structure, which DFT may not use (22 atoms): 12 s on 4 vCPUs (Intel Xeon).", "Our DFT code, r²SCAN+rVV10 single point, 3 runs (22 atoms): from 18 s (4×4×4 k-mesh, light settings) to 34 s (3×3×3 k-mesh, spin-polarised, light settings) on 4 vCPUs (Intel Xeon), summing to 76 s.", "Our DFT code, r²SCAN+rVV10 single point, 17 runs (spin-polarised): from 5 s (22 atoms, 3×3×3 k-mesh, light settings) to 2.1 min (44 atoms, 32 k-points, light settings) on 16 vCPUs, summing to 7.9 min.", "Our DFT code, r²SCAN+rVV10 relaxation, 4 runs (spin-polarised): from 15 s (22 atoms, 4×4×4 k-mesh, 6 steps) to 3.0 min (44 atoms, 32 k-points, 8 steps) on 16 vCPUs, summing to 4.5 min.", "Our DFT code, r²SCAN+rVV10 single point with band energies, 2 runs (22 atoms, 5×5×5 k-mesh, spin-polarised): 28 s (bands at 8 k-points) and 34 s (bands at 66 k-points) on 16 vCPUs (AMD EPYC).", "Our DFT code, r²SCAN+rVV10 single point with density of states (22 atoms, 3×3×3 k-mesh, 6×6×6 k-mesh for the density of states, spin-polarised): 32 s on 16 vCPUs (Intel Xeon).", "Our DFT code, r²SCAN+rVV10+SOC single point with density of states (22 atoms, 3×3×3 k-mesh, 6×6×6 k-mesh for the density of states): 2.6 min on 16 vCPUs (Intel Xeon).", "Together these used 4.5 vCPU-hours."]}}